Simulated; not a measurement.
{"formula": "HfTiAu2", "space_group": "P4mm", "property": "plasma frequency and Fermi velocity", "method": {"name": "r²SCAN", "program": "The DFT code and BoltzTraP2 26.3.1", "known_error": "In our tests on 28 metals, its plasma frequencies missed the measured ones by 13% in the median and were mostly too high, most of all in the magnets Fe and FeSn, at 1.7 and 2.6 times the measured."}, "notes": ["BoltzTraP2 interpolated the bands from 153 irreducible k-points. The sums over the Fermi surface are at 300 K, without spin–orbit coupling. The plasma frequency is Drude's, unscreened. All electrons are taken to have one mean free path λ, which isn't calculated. Correlations that make electrons heavier are left out.", "These are the figures of the magnetic order that is given, and can change much with that order."], "caution": "The crystal's structure or ground state is in some doubt; see the notes after the results.", "values": {"plasma_frequency_eV": 3.75, "rms_fermi_velocity_1e5_m_per_s": 4.44, "resistivity_times_mean_free_path_1e-16_ohm_m2": 16.5, "lowest_plasma_frequency_eV": 3.08, "highest_plasma_frequency_eV": 4.04, "resistivity_times_mean_free_path_along_best_axis_1e-16_ohm_m2": 14.1, "resistivity_times_mean_free_path_along_worst_axis_1e-16_ohm_m2": 25.0}, "structure": {"cell": {"a": 3.423, "c": 6.181}, "sites": [["Hf", "1a", 0, 0, 0], ["Ti", "1b", 0.5, 0.5, 0.2857], ["Au", "1a", 0, 0, 0.4973], ["Au", "1b", 0.5, 0.5, 0.7627]], "relaxed_in": "r²SCAN", "starting_structure": "a calculated one from the Open Quantum Materials Database"}, "ground_state": {"method": "r²SCAN", "program": "dft", "energy_above_hull_meV_per_atom": 14, "magnetic_order": "antiferromagnetic", "kind_of_order_is_decided_in_this_method": false}, "notes_on_the_results": {"notes": ["The plasma frequency is 4.04 eV in the ab plane and 3.08 along c, with a root mean square of 3.75. On their own k-mesh, these sums have 0.49 states per eV and atom at the Fermi level.", "The resistivity times λ is 14.1 × 10⁻¹⁶ Ω m² in the ab plane and 25.0 along c, with a harmonic mean of 16.5.", "The remaining notes are on the crystal's structure and ground state.", "The magnetic order is undecided, since the lowest states are too close to rank with confidence. Only some starts reach its moments, and DFT often gives such a metal moments that the real one lacks, so this one's may not be real."]}, "run_times": {"this_property": ["r²SCAN single point with band energies, 3 runs (8 atoms, 1,568 k-points, spin-polarised): from 39 s (bands at 153 k-points) to 72 s (bands at 320 k-points) on 16 vCPUs (AMD EPYC), summing to 2.5 min.", "BoltzTraP2, band interpolation and Boltzmann transport, 2 runs (8 atoms, 8 bands): 6 s (60 irreducible k-points) and 6 s (153 irreducible k-points) on 4 vCPUs (Intel Xeon).", "Together these used 41 vCPU-minutes."]}}